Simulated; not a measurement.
{"property": "charge levels of a point defect", "host": "monoclinic HfO₂", "formula": "HfO2", "space_group": "P2_1/c", "defect": "Ta on a site of Hf", "symbol": "Ta_Hf", "method": "The defects' values and the gaps are calculated by DFT, and not measured. The main ones are the hybrid HSE06's, with PBE0's and r²SCAN's beside them where those were obtained. The program is the DFT code, a plane-wave PAW code, at 420 eV, with one mean-value k-point in each supercell. In every functional the cell is held at r²SCAN's lattice, and the host's sites and the distances between them are r²SCAN's. At each charge r²SCAN relaxed many starts in the small cell (sites, bonds made or broken, spins and random moves), and the best of those in the main cell. HSE06 then relaxed the best few at the charges that might be stable, with further starts where a carrier might settle on one atom. PBE0, whose gap is wider, relaxed HSE06's lowest states again. Charged cells have Kumagai and Oba's correction (Phys. Rev. B 89, 195205), by our own code, with the static permittivity. Band edges are the perfect crystal's in the same functional, a hybrid's from a coarse mesh plus r²SCAN's change to a fine one, and they aren't shifted to the measured gap. As a check of the size, r²SCAN's lowest structures were relaxed again in the large cell. There is no spin–orbit coupling, dispersion term or vibrational energy. Each run's spin is collinear and fixed. Open shells with no net spin were tried only on dangling bonds in a covalent crystal, or where some moments had turned over by themselves. Holes on separate anions were mostly tried only with parallel spins, so their net spin is undecided.", "known_error": "Against 60 measured levels of pairs, most of them in Si and none a deep one in an oxide, this method's HSE06 missed by 0.09 eV on average and by at most 0.42, so close levels or spins may be in the wrong order, and 14 of the 60 came out metastable or at or beyond a band's edge. Against 18 measured binding energies HSE06 missed by 0.21 eV on average and by at most 0.74, nearly always binding too strongly. Other functionals' values weren't checked against measurements. Levels in wide-gap oxides and nitrides are probably less sure, since they move with the share of exact exchange. The large cell moved about 95% of r²SCAN's levels and bindings by 0.09 eV or less, though it tends to move a layered host's further. Searching 61 defects again, with three times the random moves, found a lower state in HSE06 for 5 of them, by 0.2 to 0.5 eV, and at 7 of 183 stable charges.", "definitions": "Each charge has the lowest sites, shape and spin that were found for it, so a level may join states on unlike sites. Levels are thermodynamic. Stable charges, structures and unlabelled values are HSE06's. A level at or just beyond an edge is of a localised state, and may lie inside the real gap, above all where HSE06's is too narrow. Another functional's values are for the same charges, from its own valence band, and may lie outside its own gap. They're left out where no such state was obtained in it, or its lowest isn't counted. A state isn't counted if a carrier has over 30% of its weight spread on the far half of the atoms, so shallow, hydrogen-like levels are missing, and such a donor or acceptor shows as charged across the gap. Nor is one in which the host breaks down at an extreme charge, by joining its anions with more holes than the parts bring or by further atoms leaving their sites, though most that have a milder charge's shape do count, as do most pairs with v_O at +2. Such states weren't searched in full. A state's energy is its cell's less the perfect cell's, with its electrons exchanged at the valence band's top and no reservoir for its atoms. Its nearest atoms are in Å from its middle. An atom's moment is the spin in its share of the cell, which can be a neighbour's dangling bond's. A small v is a vacancy.", "band_gap_eV": {"HSE06": 5.69, "PBE0": 6.45, "r2SCAN": 4.59}, "stable_charges_in_HSE06": [1, 0, -1], "charge_transition_levels": [{"transition": "(+1/0)", "above_valence_band_eV": {"HSE06": 4.55, "PBE0": 4.95, "r2SCAN": 3.86, "r2SCAN_in_the_large_cell": 3.86}, "below_conduction_band_in_HSE06_eV": 1.13}, {"transition": "(0/-1)", "above_valence_band_eV": {"HSE06": 5.18, "PBE0": 5.58, "r2SCAN": 4.34, "r2SCAN_in_the_large_cell": 4.34}, "below_conduction_band_in_HSE06_eV": 0.51}], "states": [{"method": "HSE06", "charge": 1, "stable_for_fermi_levels_eV": [0.0, 4.55], "net_spin_μB": 0, "structure": "One Ta lies on a 7-fold site of Hf, with 7 O at 1.94 to 2.20 Å.", "energy_eV": {"HSE06": 5787.677}, "of_which_Kumagai_Oba_correction_eV": 0.03, "nearest_atoms": ["Ta 0.00 0.00 0.00", "O -1.14 1.41 0.68", "O -1.62 -1.08 -0.26", "O 0.62 -1.43 1.34", "O -0.71 0.61 -1.83", "O 1.51 1.06 -0.92", "O 1.10 0.99 1.60", "O 1.05 -1.52 -1.19"]}, {"method": "HSE06", "charge": 0, "stable_for_fermi_levels_eV": [4.55, 5.18], "net_spin_μB": 1, "structure": "One Ta lies on a 7-fold site of Hf, with 7 O at 2.01 to 2.22 Å. Its largest moments, in μB, are 0.67 on Ta.", "energy_eV": {"HSE06": 5792.232}, "of_which_Kumagai_Oba_correction_eV": 0, "nearest_atoms": ["Ta 0.00 0.00 0.00", "O -1.17 1.46 0.75", "O -1.69 -1.12 -0.26", "O -0.71 0.61 -1.84", "O 0.58 -1.48 1.43", "O 1.56 1.10 -0.97", "O 1.05 -1.55 -1.19", "O 1.11 1.01 1.63"]}, {"method": "HSE06", "charge": -1, "stable_for_fermi_levels_eV": [5.18, 5.69], "net_spin_μB": 2, "structure": "One Ta lies on a 7-fold site of Hf, with 7 O at 2.10 to 2.26 Å. Its largest moments, in μB, are 1.24 on Ta.", "energy_eV": {"HSE06": 5797.408}, "of_which_Kumagai_Oba_correction_eV": 0.156, "nearest_atoms": ["Ta 0.00 0.00 0.00", "O 1.76 1.10 0.26", "O 1.25 -1.52 -0.75", "O 0.79 -0.66 1.85", "O -0.57 1.53 -1.48", "O -1.60 -1.12 1.02", "O -1.02 1.59 1.19", "O -1.12 -1.05 -1.65"], "next_state_found": {"method": "HSE06", "higher_by_eV": {"HSE06": 0.42}, "net_spin_μB": 0, "structure": "One Ta lies on a 7-fold site of Hf, with 7 O at 2.00 to 2.27 Å."}}, {"method": "HSE06", "charge": -2, "stable_for_fermi_levels_eV": null, "net_spin_μB": 1, "structure": "One Ta lies on a 7-fold site of Hf, with 7 O at 2.08 to 2.29 Å. Its largest moments, in μB, are 0.81 on Ta.", "energy_eV": {"HSE06": 5803.331}, "of_which_Kumagai_Oba_correction_eV": 0.482}, {"method": "HSE06", "charge": -3, "stable_for_fermi_levels_eV": null, "net_spin_μB": 0, "structure": "One Ta lies 0.46 Å from a 7-fold site of Hf, with 7 O at 2.01 to 2.64 Å and 1 Hf at 2.74 Å.", "energy_eV": {"HSE06": 5809.251}, "of_which_Kumagai_Oba_correction_eV": 0.971}, {"method": "HSE06", "charge": -4, "stable_for_fermi_levels_eV": null, "net_spin_μB": 1, "structure": "One Ta lies 0.82 Å from a 7-fold site of Hf, with 5 O at 2.00 to 2.51 Å. Of the host's other atoms, these have drawn together: Hf–O from 3.73 to 2.84 Å. Of the host's other atoms, these have drawn apart: O–Hf from 2.16 to 2.97 Å. Its largest moments, in μB, are 0.57 on Ta.", "energy_eV": {"HSE06": 5815.564}, "of_which_Kumagai_Oba_correction_eV": 1.492}, {"method": "HSE06", "charge": -5, "stable_for_fermi_levels_eV": null, "net_spin_μB": 0, "structure": "One Ta lies between the sites, with 5 O at 2.05 to 2.30 Å and 3 Hf at 2.75 to 2.81 Å. A 7-fold site of Hf is empty, 1.88 Å from the Ta.", "energy_eV": {"HSE06": 5821.948}, "of_which_Kumagai_Oba_correction_eV": 2.524}], "search": {"charges_tried": [-5, -4, -3, -2, -1, 0, 1, 2, 3], "r2SCAN_relaxations_in_the_small_cell": 442, "r2SCAN_relaxations_in_the_main_cell": 32, "HSE06_relaxations": 17}, "host_crystal": {"lattice": "relaxed in r²SCAN", "primitive_cell_Å": ["5.1140 0.0000 -0.0063", "0.0000 5.1815 0.0000", "-0.8642 0.0000 5.2243"], "atoms_Å": ["Hf 0.8923 0.2168 1.5230", "Hf 3.3574 4.9648 3.6950", "Hf 3.7896 2.8075 1.0828", "Hf 0.4602 2.3740 4.1351", "O -0.1845 3.8465 2.7241", "O 4.4343 1.3350 2.4938", "O 4.0022 1.2557 5.1060", "O 0.2476 3.9258 0.1120", "O 1.6318 0.8613 3.4243", "O 2.6180 4.3202 1.7937", "O 2.1859 3.4521 4.4058", "O 2.0639 1.7294 0.8121"], "static_permittivity_in_r2SCAN_xx_yy_zz": [19.8, 18.3, 15.0], "supercells": {"small": {"atoms": 96, "nearest_image_Å": 10.6}, "main": {"atoms": 144, "nearest_image_Å": 12.4, "matrix": [[-1, 2, -1], [1, 2, 1], [2, -1, -1]], "k_point": [0.23, -0.23, -0.208]}, "large": {"atoms": 288, "nearest_image_Å": 15.9}}}, "notes_on_the_results": {"notes_with_values_in_HSE06_unless_they_name_another_method": ["In HSE06 the host traps a hole by itself, 0.10 eV from the band's edge, so a further one that a defect holds no more than 0.05 eV deeper isn't counted."]}, "run_times": ["search of many r²SCAN relaxations, four at a time, in the small cell, 9 runs (96 atoms): 1,145 to 3,915 s each on 16 vCPUs (AMD EPYC).", "r²SCAN relaxation, in the main cell, 33 runs: 79 to 583 s each on 8 vCPUs (AMD EPYC).", "HSE06 band edges, in the primitive cell (12 atoms): 17 s on 32 vCPUs (AMD EPYC).", "r²SCAN band edges, in the primitive cell, 2 runs (12 atoms): 8 to 42 s each on 32 vCPUs (AMD EPYC).", "HSE06 relaxation, in the main cell, 18 runs: 7 to 35 s each on one H100.", "r²SCAN relaxation, in the large cell: 94 s on 32 vCPUs (AMD EPYC).", "r²SCAN relaxation, in the large cell, 4 runs: 7 to 12 s each on one H100.", "PBE0 relaxation, in the main cell, 7 runs: 6 to 17 s each on one H100.", "PBE0 band edges, in the primitive cell (12 atoms): 15 s on 32 vCPUs (AMD EPYC)."]}